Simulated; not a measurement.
{"formula": "ScMoB2", "space_group": "Amm2", "property": "orbital make-up of the electronic states", "method": {"name": "r²SCAN, with Löwdin's projections of the states", "program": "our DFT code", "known_error": "In our tests on 61 crystals, our DFT code and VASP agreed within 0.05 eV on a centre and 1 point on a share nine times in ten, but another choice of orbitals often changes a share by 10 to 60% of itself, and typically moves a centre by 0.1 eV, or by 0.3 for an early metal's d and 0.7 for a metal's p."}, "notes": ["Our DFT code projects the states on free atoms' orbitals, made orthogonal by Löwdin's method, and our own script averages over energy, so counts and shares are approximate.", "A shell's centre is the mean energy of the middle 80% of its filled states, over all its element's atoms, and its marks are the means around their 10% and 90% points. Its count includes its share of the bonds, so a formally empty shell has one too.", "Energies are from the Fermi level, and states are counted down to −17 eV. A shell may have gaps between its marks, so its centre is a mean and needn't be a level. Weight in a distant band can pull a mark far out, and the centre too.", "Densities of states are of both spins, and are converged to about 5%, except beside narrow peaks and in dips. Those at the Fermi level are averaged over about 0.1 eV, so beside a steep edge they take in its tail.", "The rest of the states lies in shells that aren't named, such as most elements' outer s, or in no orbital, as between the atoms. Most metals' empty p shells aren't projected on, so their neighbours' counts and shares take in part of that weight.", "The d shell of Sc is wide enough to take in part of the neighbours' states, so its weight in the filled states and at the Fermi level can be too high."], "structure": {"cell": {"a": 3.107, "b": 3.258, "c": 9.015}, "sites": [["Sc", "2a", 0, 0, 0], ["Mo", "2b", 0.5, 0, 0.2892], ["B", "2a", 0, 0, 0.7134], ["B", "2b", 0.5, 0, 0.6089]], "relaxed_in": "r²SCAN", "starting_structure": "a calculated one, made by putting other elements into a structure from the Materials Project or the Crystallography Open Database and relaxing it with the learned potential PET-OMat"}, "values": {"filled_shells": {"Sc 3d": {"electrons_per_atom": 1.9, "centre_eV": -2.18, "lower_mark_eV": -6.4, "upper_mark_eV": -0.5}, "Mo 4d": {"electrons_per_atom": 5.1, "centre_eV": -2.51, "lower_mark_eV": -6.1, "upper_mark_eV": -0.6}, "B 2p": {"electrons_per_atom": 2.5, "centre_eV": -3.81, "lower_mark_eV": -8.0, "upper_mark_eV": -1.4}}, "states_at_the_fermi_level_per_eV_per_atom": 0.35, "mean_states_per_eV_per_atom_in_ranges_from_the_fermi_level": {"−1.5 to 0 eV": 0.52, "−0.3 to 0 eV": 0.34, "0 to 0.3 eV": 0.37, "0 to 1.5 eV": 0.26}, "shares_at_the_fermi_level_percent": {"Mo 4d": 58, "Sc 3d": 27, "B 2p": 12, "the rest": 3}, "states_at_the_fermi_level_per_eV_per_atom_of_its_element": {"Sc 3d": 0.38, "Mo 4d": 0.82, "B 2p": 0.084}}, "ground_state": {"method": "r²SCAN", "program": "our DFT code", "energy_above_hull_meV_per_atom": 53, "magnetic_order": "none"}, "notes_on_the_results": {"notes": ["Within 1.5 eV of the Fermi level the density of states, per eV and atom and averaged over about 0.1 eV, is highest (0.84) at −1.00 eV. It stays above half of that from −1.28 to −0.43 eV. Within 1.5 eV of the Fermi level it is lowest (0.062) at +1.00 eV."]}, "run_times": {"this_property": ["Our DFT code, r²SCAN single point with density of states (4 atoms, 1,584 k-points, 21×21×21 k-mesh for the density of states): 16 s on 16 vCPUs (AMD EPYC)."]}}